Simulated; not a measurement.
{"formula": "MgBe2S3", "space_group": "Cc", "property": "piezoelectric response", "method": {"name": "r²SCAN, from the Berry phases and stresses of strained cells, the Born charges and the vibrations at Γ, at 0 K", "program": "dft", "known_error": "In our tests of r²SCAN on three crystals like wurtzite, d₃₃ was 2 to 20% from the measured one, and a soft crystal's coefficients, or those whose electrons' and atoms' parts largely cancel, can be much further off."}, "notes": ["The coefficients are the independent ones of one domain, in Voigt's notation, with x along a and y in the plane of a and b. e is for a held strain, and d for a free crystal.", "The remaining notes are on the crystal's structure and ground state.", "The gap in r²SCAN is typically 20 to 30% too narrow, by our tests."], "caution": "Some of these results are doubtful; see the notes after them.", "values": {"largest_longitudinal_e_C_per_m2": 0.12, "largest_longitudinal_d_pC_per_N": 1.3, "largest_shear_d_pC_per_N": 2.2, "size_of_hydrostatic_d_pC_per_N": 0.5, "largest_longitudinal_g_mV_m_per_N": 19.6, "largest_thickness_coupling_k2_percent": 0.2, "largest_shear_thickness_coupling_k2_percent": 0.3, "largest_clamped_film_e31f_C_per_m2": 0.14, "largest_harvesting_figure_GPa": 0.3, "e_C_per_m2": {"e11": 0.03, "e12": -0.12, "e13": 0.05, "e15": 0.0, "e24": -0.03, "e26": -0.07, "e31": -0.02, "e32": 0.02, "e33": -0.12, "e35": -0.06}, "d_pC_per_N": {"d11": 0.6, "d12": -1.3, "d13": 0.6, "d15": -0.6, "d24": -1.2, "d26": -1.8, "d31": 0.2, "d32": 0.2, "d33": -0.9, "d35": -1.8}, "elastic_constants_GPa": {"C11": 150, "C12": 57.9, "C13": 40.0, "C22": 152, "C23": 46.5, "C33": 147, "C44": 43.3, "C55": 35.2, "C66": 47.1, "C15": 15.7, "C25": -11.6, "C35": -0.9, "C46": -13.5}}, "structure": {"cell": {"a": 6.264, "b": 10.977, "c": 6.203, "beta": 108.31}, "sites": [["Mg", "4a", 0, 0.0883, 0], ["Be", "4a", 0.0028, 0.4168, 0.994], ["Be", "4a", 0.4956, 0.243, 0.9931], ["S", "4a", 0.3538, 0.3978, 0.0944], ["S", "4a", 0.3583, 0.2302, 0.627], ["S", "4a", 0.4072, 0.0803, 0.1303]], "relaxed_in": "r²SCAN", "starting_structure": "a calculated one from the Alexandria database"}, "ground_state": {"method": "r²SCAN", "program": "dft", "energy_above_hull_meV_per_atom": 66, "magnetic_order": "none"}, "notes_on_the_results": {"notes": ["The longitudinal e is largest in size along (x, y, z) = (0.19, 0.00, 0.98), at −0.12 C/m². Of that, +0.58 comes from the electrons with the atoms held, and −0.70 from the atoms' shifts.", "A plate's most nearly longitudinal thickness vibration has a coupling k² of up to 0.2%, with the plate's normal along (x, y, z) = (0.22, 0.00, 0.97). Along it, the static permittivity with the cell held is 7.5, and the stiffness against stretching is 143 GPa. A shear thickness vibration's k² is up to 0.3%, with the normal along (x, y, z) = (−0.06, 0.89, 0.44). Its motion is along (x, y, z) = (0.86, −0.05, 0.51), with an e of 0.08 C/m² in size and a stiffness at zero field of 37.6 GPa. The static permittivity along that normal is 7.2.", "In a film that its substrate holds in the plane, the transverse coefficient e₃₁,f, which is the charge on its faces for a stretch in the plane, is up to 0.14 C/m² in size, with the film's normal along (x, y, z) = (−0.97, 0.00, 0.25). With that normal, e₃₁,f is +0.14 C/m² for a stretch along (x, y, z) = (0.00, 1.00, 0.00), against −0.07 for one across that. Of the +0.14, −0.49 comes from the electrons with the atoms held, and +0.63 from the atoms' shifts. The harvesting figure e₃₁,f²/ε is up to 0.3 GPa, with the normal along (x, y, z) = (−0.96, 0.00, 0.26), where the film's relative permittivity is 7.3.", "In size, the largest longitudinal d is 1.3 pC/N, along (x, y, z) = (0.47, 0.76, 0.46). The largest voltage coefficient g of a plate with electrodes on its faces, which is d over the free crystal's permittivity, both along its normal, is 19.6 mV m/N, along (x, y, z) = (0.47, 0.77, 0.42). The largest shear coefficient of any cut is 2.2 pC/N in size, with the field along (x, y, z) = (−0.82, 0.00, 0.57), and the shear in the plane normal to the field. The hydrostatic coefficient, which is the polarisation that an equal pressure on all sides gives, is 0.5 pC/N in size.", "The electrons' and the atoms' parts largely cancel, so e and the figures that follow from it are rough."]}, "run_times": {"this_property": ["r²SCAN DFPT Γ-point phonons, permittivity and Born charges with their ground state (12 atoms, 60 k-points, further k-points of its own for the field's response): 31 s on 16 vCPUs (Intel Xeon).", "r²SCAN single point with Berry-phase polarisation, 9 runs (12 atoms, 4×4×4 k-mesh): 16 to 22 s each on 4 vCPUs (AMD EPYC), summing to 2.8 min.", "Together these used 19 vCPU-minutes."]}}